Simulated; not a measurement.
{"formula": "Zr2Ru5GaSi2", "space_group": "P4/mbm", "property": "relaxed structure and formation energy", "method": {"name": "r²SCAN", "program": "dft", "known_error": "On alloys and other crystals with few anions or none in our tests, it missed measured formation enthalpies by 0.05 eV per atom and volumes by 1.5% on average. Its competing phases and elements may have used any of our builds. Put on one zero, their energies agreed within 0.13 meV per atom in nine of ten, but about one magnetic run in fifty ended in another state."}, "notes": ["A learned potential took the relaxation's first steps, and DFT finished it. No distortion of lower symmetry was looked for, except any that an order of spins or orbitals brings, so the crystal may be unstable against one.", "The hull is built from a list of measured and predicted phases of these elements, in the same method. Most of those were relaxed by a learned potential and then loosely by DFT, which in a few left the potential's cell as it was.", "In our tests the cohesive energies of 22 transition metals missed by 0.4 eV per atom on average, and a compound carries its elements' errors in proportion.", "The states at the Fermi level are averaged over about 0.1 eV.", "A label such as Ru1 counts that element's sites, in the structure's order.", "Our list of phases has no other structure of this formula, so none was compared."], "structure": {"cell": {"a": 9.694, "c": 3.19}, "sites": [["Zr", "4g", 0.1735, 0.6735, 0], ["Ru", "2c", 0, 0.5, 0.5], ["Ru", "8j", 0.0664, 0.2069, 0.5], ["Ga", "2a", 0, 0, 0], ["Si", "4g", 0.3721, 0.8721, 0]], "relaxed_in": "r²SCAN", "before_relaxation": {"source": "a calculated one from the Alexandria database", "space_group": "P4/mbm", "cell": {"a": 9.744, "c": 3.227}, "sites": [["Zr", "4g", 0.1733, 0.6733, 0], ["Ru", "2c", 0, 0.5, 0.5], ["Ru", "8j", 0.0654, 0.2069, 0.5], ["Ga", "2a", 0, 0, 0], ["Si", "4g", 0.3722, 0.8722, 0]]}}, "values": {"formation_energy_eV_per_atom": -0.741, "energy_above_hull_meV_per_atom": 0, "cohesive_energy_eV_per_atom": 6.24, "band_gap_eV": 0.0, "states_at_fermi_level_per_eV_per_atom": 0.34, "unenhanced_sommerfeld_coefficient_mJ_per_K2_per_mol_of_atoms": 0.8, "density_g_per_cm3": 9.01, "volume_Å3_per_atom": 14.99, "magnetic_order": "none", "dimensions_of_bonding": 3, "is_polar": false, "nearest_neighbours_Å": {"Ru–Si": 2.34, "Ru–Ga": 2.64, "Zr–Si": 2.72}, "neighbours": {"Zr": "3 Si (1 at 2.72 and 2 at 2.96 Å), 10 Ru (2 at 2.86, 4 at 3.00 and 4 at 3.05 Å) and 2 Zr at 3.19 Å", "Ru1": "4 Si at 2.37 Å, 4 Zr at 2.86 Å and 4 Ru at 2.91 Å", "Ru2": "2 Si at 2.34 Å (86° apart), 2 Ga at 2.64 Å, 6 Ru at 2.91 to 3.19 Å and 4 Zr (2 at 3.00 and 2 at 3.05 Å)", "Ga": "8 Ru at 2.64 Å [cube]", "Si": "6 Ru (4 at 2.34 and 2 at 2.37 Å) and 3 Zr (1 at 2.72 and 2 at 2.96 Å)"}, "shortest_distances_of_other_pairs_Å": {"Ga–Ga": 3.19, "Si–Si": 3.19, "Zr–Ga": 3.58, "Ga–Si": 3.81}, "lowest_mixture_of_other_formulas": [{"formula": "ZrRu4Si2", "space_group": "Pnma", "share_of_atoms": 0.42, "formation_energy_eV_per_atom": -0.696, "structure_is_by_analogy": true}, {"formula": "ZrRu3Ga2", "space_group": "P-3m1", "share_of_atoms": 0.3, "formation_energy_eV_per_atom": -0.549, "structure_is_by_analogy": true}, {"formula": "ZrRuSi", "space_group": "Ima2", "share_of_atoms": 0.18, "formation_energy_eV_per_atom": -0.999, "structure_is_by_analogy": true}, {"formula": "Zr3Ru5Si2", "space_group": "P4/mbm", "share_of_atoms": 0.1, "formation_energy_eV_per_atom": -0.8, "structure_is_from": "Alexandria"}], "energy_above_that_mixture_meV_per_atom": -24}, "notes_on_the_results": {"notes": ["The formation energy is relative to ω-Zr (lower in r²SCAN than its usual form), hcp Ru, α-Ga and diamond Si.", "The ZrRuSi in the mixture lies 10 meV per atom below a measured form, which is in space group P-62m (COD 1527597).", "The relaxed crystal is itself among the listed phases, one from Alexandria.", "No lower state came from starting with parallel spins."]}, "run_times": {"relaxation_and_ground_state": ["The learned potential PET-MAD, first guess at the structure, which DFT may not use (20 atoms): 10 s on 4 vCPUs (Intel Xeon).", "r²SCAN single point, 4 runs (20 atoms): from 19 s (108 k-points, light settings) to 52 s (108 k-points, spin-polarised, light settings) on 4 vCPUs (Intel Xeon), summing to 2.3 min.", "r²SCAN single point (20 atoms, 288 k-points): 20 s on 16 vCPUs (Intel Xeon).", "r²SCAN relaxation, 2 runs (20 atoms): 22 s (126 k-points, 5 steps) and 29 s (288 k-points, 4 steps) on 16 vCPUs (Intel Xeon).", "r²SCAN single point with band energies (20 atoms, 144 k-points, bands at 108 k-points): 18 s on 16 vCPUs (AMD EPYC).", "Together these used 33 vCPU-minutes."]}}